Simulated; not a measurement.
{"formula": "TlPb2NpCl8", "space_group": "Pmmm", "property": "magnetic ground state among collinear orders", "method": {"name": "r²SCAN+rVV10", "program": "dft", "known_error": "On compounds of Ce, Yb and the actinides in our tests, it told rightly whether a magnet has a net moment or is an antiferromagnet in 29 of 41, and gave moments to 30 of 43 that have no magnetic order."}, "notes": ["The moments are spins alone, and a site's is that within a sphere whose radius is about 0.4 of its atom's shortest bond.", "The values with spin–orbit coupling rest on a further run, with no atom moved and the spins started along c. All the others leave it out. A small change in an actinide's spin doesn't show that the coupling matters little.", "A partly filled 5f shell has several states in r²SCAN, and a calculation can end in one that is up to 0.1 eV per atom above the lowest, with another gap and another ranking of the magnetic orders.", "The moments on neptunium are the spins alone, without the orbital moment, which opposes the spin and is usually as large or larger. The real moments on neptunium, and their order, may be quite different, or they may vanish.", "r²SCAN puts the filled 5f levels of neptunium too high and the empty ones too low, so the real gap may be much wider than r²SCAN's, as it was by 1.5 to 2 eV in our tests of three dioxides.", "With spin–orbit coupling a gap in r²SCAN+rVV10 is usually too narrow, so it needn't be nearer the real one than the gap without."], "caution": "Some of these results are doubtful; see the notes after them.", "structure": {"cell": {"a": 4.963, "b": 7.075, "c": 9.734}, "sites": [["Tl", "1a", 0, 0, 0], ["Pb", "2t", 0.5, 0.5, 0.239], ["Np", "1c", 0, 0, 0.5], ["Cl", "2o", 0.5, 0.2677, 0], ["Cl", "2p", 0.5, 0.2248, 0.5], ["Cl", "4u", 0, 0.2544, 0.2744]], "relaxed_in": "r²SCAN+rVV10", "starting_structure": "a calculated one from the Alexandria database"}, "values": {"magnetic_order": "ferromagnetic", "kind_of_order_is_decided_in_this_method": false, "net_moment_μB_per_formula_unit": 4.0, "magnetisation_T": 0.14, "site_moments_μB": {"Np": 3.75}, "with_spin_orbit": {"sizes_of_spin_moments_μB": {"Np": 3.62}, "net_spin_moment_μB_per_formula_unit": 3.88}, "without_it_on_the_same_k_points": {"sizes_of_spin_moments_μB": {"Np": 3.75}, "net_spin_moment_μB_per_formula_unit": 4.0}, "list_of_orders": null}, "ground_state": {"method": "r²SCAN+rVV10", "program": "dft", "energy_above_hull_meV_per_atom": 57}, "notes_on_the_results": {"notes": ["The crystal's relaxation moved far from the starting structure.", "The crystal's relaxation began in space group P2/m with 12 atoms in the primitive cell, and ended within 0.03 Å of the higher symmetry of space group Pmmm.", "The magnetic order is undecided, since the lowest states are too close to rank with confidence. One of them has opposed spins and no net moment, and the values are for another.", "This is the lowest state found from 13 collinear starts. With the two compared states relaxed and with the full k-points, the best other state (spins opposed in none of the pairs at 4.96 Å, all at 7.03 Å and all at 9.81 Å) lies within 0.1 meV per Np of it.", "The runs that ranked the magnetic orders may have filled the f orbitals differently, so the energies of the first, rougher runs aren't listed.", "A run with spin–orbit coupling can settle in several states, so it was started both afresh and from the saved density of a run without the coupling. The start from the density gives the values with the coupling, since it ended 45 meV per Np atom below the fresh start, which had a gap of 1.21 eV. These starts can't rule out a still lower state. Each run that read the density was on the DFT code, and its time includes a repeat of the run that saved it."]}}